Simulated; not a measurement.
{"step": "HfHN* → HfN* + H*", "face": "HfN(100)", "about": "Part of a network of reactions for the thermal atomic layer deposition of HfN on itself. The slab was cut from the crystal at rev-vdW-DF2's lattice (a = 4.529 Å), and is 6.9 Å thick, with its lowest 50% of atoms held and Hf and N outermost. In rev-vdW-DF2 it had the lowest surface energy of 6 endings with the film's own formula, of 6 low-index faces that aren't polar, each in its smallest cell. In rev-vdW-DF2's tests of this slab with Cl, CO and an adatom, a finer k-mesh than the energies' moved an energy of adsorption by up to 0.02 eV (1.1%), a wider cell (where the site was the same) by 0.01 eV (0.6%), and more held layers by 0.07 eV (3.0%), where the percentages are of those energies' mean size. Its low work function can bring the program's warning of density in the vacuum, but 7.5 Å more vacuum moved the energies of NH₃, NH₂ and Br by at most 0.001 eV (0.1% of their binding). Vibrations are taken on a rigid slab, so by the reduced mass the stretch of a bond to one of its N, other than H's, can be a quarter or more too low.", "method": "Plane-wave PAW DFT in our DFT code. rev-vdW-DF2 made the structures and vibrations, from starts that learned potentials proposed, and r²SCAN+rVV10, optB88-vdW and RPBE are single points on those structures. optB88-vdW is close kin to rev-vdW-DF2, so their agreement shows little, and RPBE has no dispersion, so it binds large fragments too weakly. A star marks what is adsorbed. Each fragment is alone in its cell on a clean face, where a film that grows is crowded and rough. Energies are electronic, with no zero-point energy unless they say so. The slab is Hf40N40, with its lowest 40 atoms held, in a cell of 1.03 nm² by 22.5 Å, with a dipole correction. Its k-mesh is 2×2 shifted for structures and 3×3 for energies, which are extrapolated from a Gaussian smearing of 0.2 eV. Each energy had a search for lower electronic states. rev-vdW-DF2's also tested for a magnet, and the other methods have spin only where it found one. Wavenumbers are with the slab held still, so by the reduced mass the stretch of a bond to one of its atoms is too low, by up to about half where that atom is much the lighter. Reactants and products are each at their lowest found, and apart, from runs that aren't among those timed here. Atoms count as bonded within 1.22 times the sum of their covalent radii plus 0.1 Å, and hollows of different stacking aren't told apart.", "search": "The learned potential PET-MAD began 18 scans and 40 guesses with the bonds half made, and refined the lowest, which it also tried at 24 other places. Another learned potential climbed from 32 copies of the lowest tops. DFT tried 1 of the lowest paths, and a lower one may exist. Moves between sites and conformers are taken to be faster than the step. One calculator jumped between all these structures, which is the likely cause of any warning on its trajectory's energy.", "known_errors": ["Against 15 barriers of small molecules on Ru, Rh, Ir and NiAl, derived from measurements (three are those of functionals that match molecular beams, one of them RPBE), the mean absolute error was 0.41 eV (46% of the mean size) in rev-vdW-DF2, 0.50 (55%) in r²SCAN+rVV10, 0.35 (39%) in optB88-vdW and 0.16 (18%) in RPBE. On average rev-vdW-DF2 put the 7 from the gas 0.56 eV (77%) too low, the 5 splittings on the surface 0.29 eV (31%) too low and the 3 recombinations 0.28 eV (22%) too high. In rev-vdW-DF2, 29 differences between them of over 0.2 eV (0.87 on average) were 58% off, and 86% had the right sign. So rev-vdW-DF2 missed our pass mark (0.2 eV and 25%, with differences under 50% off and 85% right in sign). RPBE met it. Trends between faces are barely tested. No measured case had a halogen, a precursor or a large ligand, or was on Mo or a silicide.", "In all 26 whole reactions that were checked against tabulated enthalpies (of metal halides, carbonyls and RuO₄), all four methods put the way from the gaseous precursor to the film too far uphill, by a mean 1.6 to 1.9 eV a molecule (47% to 57% of the mean size). Their spread doesn't show this error, and how it's shared among the steps is unknown.", "A random 162 steps were searched again on PET-MAD alone, about three times as hard and from another seed. In rev-vdW-DF2 its top was over 0.1 eV lower (about 14% of a typical barrier) in 24, and that much higher in 11. Only 10 of the lower ones were converged saddles that lead to the products, and those were at most 0.5 eV lower.", "As a test of the program alone, VASP made r²SCAN+rVV10 single points on the same structures for 1099 steps of smaller fragments without spin. Its barriers differed from our DFT code's by a mean 0.004 eV (0.6% of their mean size), and by at most 0.03."], "outcome": "The top is a saddle that was converged on DFT's forces, with a negative curvature along its mode. DFT relaxations from its two sides gave the structures before and after it. Those could stop at 0.05 eV/Å, so either may be a shelf and no true minimum.", "top_above_the_reactants_eV": {"rev-vdW-DF2": 0.78, "r²SCAN+rVV10": 0.87, "optB88-vdW": 0.79, "RPBE": 0.81, "range": "0.09 eV, 11% of their mean size (0.09 eV without RPBE)"}, "reaction_energy_eV": {"rev-vdW-DF2": 0.46, "r²SCAN+rVV10": 0.5, "optB88-vdW": 0.44, "RPBE": 0.4, "range": "0.10 eV, 22% of their mean size (0.06 eV without RPBE)", "signs": "agree"}, "rates": {"about": "By transition-state theory, at kT/h over the highest in free energy of the top and the two sides, with no tunnelling, diffusion or count of equivalent paths. Where two fragments meet, a constant is per site, and is to be multiplied by both coverages. The adsorbate's atoms vibrate harmonically on a rigid slab, with imaginary modes and those under 50 cm⁻¹ raised to that, which understates the entropy of what is loosely bound.", "°C": [200, 300, 400], "forward": {"rev-vdW-DF2_zero_point_change_to_the_top_eV": -0.05, "rev-vdW-DF2_prefactor_over_the_top_at_300_°C_per_s": "7.6e+12", "log10_rate_constant_per_s": {"rev-vdW-DF2": [5.1, 6.5, 7.5], "r²SCAN+rVV10": [4.1, 5.7, 6.8], "optB88-vdW": [5.0, 6.4, 7.4], "RPBE": [4.8, 6.2, 7.3], "range": [1.0, 0.8, 0.7], "range_without_RPBE": [1.0, 0.8, 0.7]}}, "backward": {"rev-vdW-DF2_zero_point_change_to_the_top_eV": -0.03, "rev-vdW-DF2_prefactor_over_the_top_at_300_°C_per_s": "5.9e+12", "log10_rate_constant_per_s": {"rev-vdW-DF2": [9.7, 10.2, 10.6], "r²SCAN+rVV10": [9.1, 9.8, 10.2], "optB88-vdW": [9.3, 10.0, 10.4], "RPBE": [8.6, 9.4, 9.9], "range": [1.1, 0.8, 0.7], "range_without_RPBE": [0.6, 0.4, 0.4]}}}, "in_rev-vdW-DF2": {"apart": {"HfHN*": "Hf to 4 Hf and 1 N; H to 1 Hf; N to 1 Hf", "HfN*": "Hf to 4 Hf and 1 N; N to 1 Hf", "H*": "H to 1 Hf"}, "along_the_path": {"before": {"eV_against_the_top_on_the_structures_mesh": -0.76, "parting_Hf1–H2_Å": 2.15, "bonded": "Hf to 4 Hf and 1 N; H to 1 Hf; N to 1 Hf"}, "top": {"eV_against_the_top_on_the_structures_mesh": 0.0, "parting_Hf1–H2_Å": 3.5, "bonded": "Hf to 4 Hf and 1 N; H to 1 Hf; N to 1 Hf"}, "after": {"eV_against_the_top_on_the_structures_mesh": -0.01, "parting_Hf1–H2_Å": 3.75, "bonded": "Hf to 4 Hf and 1 N; H to 2 Hf; N to 1 Hf"}}, "at_the_top": {"bonds_to_the_slab_Å": {"Hf1–N(s)": [2.12], "Hf1–Hf(s)": [2.99, 3.14, 3.21, 3.22], "H2–Hf(s)": [2.06], "N3–Hf(s)": [1.99]}, "own_bonds_Å": {"Hf1–N3": 1.88}, "bader_charge_e": -0.97, "bader_charges_e": {"Hf1": 1.01, "H2": -0.57, "N3": -1.42}, "work_function_eV": {"clean": 2.87, "with_it": 3.54}, "d_band_centre_of_the_bonded_atoms_when_clean_eV": 1.44, "largest_move_of_a_slab_atom_Å": 0.34, "wavenumbers_cm-1": "238i 62 102 154 171 599 752 803 1084", "structure_Å": "Hf1 0.00 0.00 2.11; H2 2.35 2.54 1.60; N3 -0.90 -1.64 2.14; Hf(s) 1.08 2.18 0.02; Hf(s) 2.05 -0.97 -0.06; Hf(s) -2.10 1.14 -0.04; Hf(s) -1.09 -2.01 0.19; N(s) -0.03 0.08 0.00"}}, "run_times": ["a search for a fragment's poses with the learned potential PET-MAD (83 atoms): 165 s on 16 vCPUs (Intel Xeon).", "a search for a step's saddles with the learned potential PET-MAD (83 atoms): 659 s on 16 vCPUs (AMD EPYC).", "rev-vdW-DF2 search for a saddle and its ends in our DFT code, with the learned potential PET-MAD choosing the steps (83 atoms): 1,295 s on 16 vCPUs (AMD EPYC).", "rev-vdW-DF2 relaxation of a slab in our DFT code (80 atoms): 41 s on 16 vCPUs (AMD EPYC).", "rev-vdW-DF2 single point on a slab in our DFT code, with a search for lower electronic states, 3 runs (80 to 83 atoms): 29 to 457 s each on 16 vCPUs (AMD EPYC).", "r²SCAN+rVV10 single point on a slab in our DFT code, with a search for lower electronic states, 2 runs (80 to 83 atoms): 191 to 399 s each on 16 vCPUs (AMD EPYC, Intel Xeon).", "optB88-vdW single point on a slab in our DFT code, with a search for lower electronic states, 2 runs (80 to 83 atoms): 143 to 164 s each on 16 vCPUs (Intel Xeon).", "RPBE single point on a slab in our DFT code, with a search for lower electronic states, 2 runs (80 to 83 atoms): 51 to 83 s each on 16 vCPUs (AMD EPYC).", "searches for saddles and their ends with a learned potential, and not DFT (83 atoms): 15 s on one shared H100.", "rev-vdW-DF2 force constants of an adsorbate by finite differences in our DFT code (83 atoms): 503 s on 16 vCPUs (Intel Xeon)."]}